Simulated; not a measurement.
{"formula": "Pd8Al2S", "space_group": "C2/m", "property": "optical response and colour of a metal", "method": {"name": "r²SCAN", "program": "dft", "known_error": "In our tests on 21 metals, its reflectance near 633 nm missed the measured one by 4 percentage points in the median, but by 19 to 28 in copper, TiN and AuAl₂, and in an earlier test by 38 in VN."}, "notes": ["The spectrum is that of independent particles, without local fields or spin–orbit coupling. The free electrons' damping isn't calculated, but taken as 0.1 eV. The transitions between bands are smeared by 0.1 eV, and their lifetimes, which would smooth peaks and dips, are left out.", "A reflectance is a flat surface's at normal incidence, and the colour is that of its mirror reflection in daylight. They and ε are means over polarisations. The film is free-standing and has that mean ε, and the sunlight is AM1.5G. The sphere is far smaller than the wavelength, and a value for a range is a mean over photon energy.", "The lowest plasmon is taken as the first energy at which ε₁ rises through zero with an ε₂ under 2, or under 5 if that zero is sharp. The strongest peak of energy loss can lie far higher. Over 8 eV ε₁ often grazes zero, so the plasmon can be many eV wide, and another zero could have counted. Its energy hasn't been tested against measurement."], "structure": {"cell": {"a": 14.928, "b": 4.163, "c": 5.5, "beta": 107.52}, "sites": [["Pd", "4i", 0.0989, 0, 0.4322], ["Pd", "4i", 0.1537, 0, 0.9545], ["Pd", "4i", 0.2911, 0, 0.7043], ["Pd", "4i", 0.4753, 0, 0.2302], ["Al", "4i", 0.3162, 0, 0.2858], ["S", "2a", 0, 0, 0]], "relaxed_in": "r²SCAN", "starting_structure": "a calculated one from the Alexandria database"}, "values": {"unscreened_plasma_energy_of_free_electrons_eV": 3.57, "least_unscreened_plasma_energy_over_polarisations_eV": 2.72, "polarisation_of_plasmon_and_onset": "in the direction in which the crystal conducts best", "lowest_plasmon_eV": 16.3, "interband_onset_eV": null, "reflectance_percent": {"450 nm": 48, "550 nm": 53, "633 nm": 54, "650 nm": 54}, "permittivity_at_633_nm": {"ε1": -0.47, "ε2": 19}, "interband_ε2": {"0.5 eV": 66, "0.75 eV": 41, "1 eV": 30, "1.25 eV": 25, "1.5 eV": 22, "2 eV": 19, "3 eV": 13, "5 eV": 5.8}, "plasmonic_quality_−ε1/ε2_at_633_nm": 0.02, "colour_CIELAB": {"L*": 77, "a*": 0, "b*": 4, "C*": 4}, "sunlight_absorbed_by_an_opaque_piece_percent": 43, "daylight_through_a_10_nm_film_percent": 26, "width_of_hyperbolic_range_eV": 0.0, "absorption_of_a_small_sphere_in_water_um2_per_um3": {"400 to 700 nm": 17, "700 to 1350 nm": 5.9}, "mean_interband_ε2_from_800_to_2500_nm": 34}, "ground_state": {"method": "r²SCAN", "program": "dft", "energy_above_hull_meV_per_atom": 32, "magnetic_order": "none"}, "notes_on_the_results": {"notes": ["The free electrons' plasma energy is 3.57 eV (4.5 along b, 3.2 at 11° from c and 2.7 at 29° from a). The plasmon is given for light polarised in the direction in which the crystal conducts best. That polarisation's ε₁ first rises through zero at 1.96 eV, but with an ε₂ of 15 that is too damped to count as a plasmon. The lowest zero that is sharp, or has little loss, is the plasmon at 16.30 eV.", "For light polarised in the direction in which the crystal conducts best, the ε₂ of the transitions between bands is already over 1 at 0.3 eV, the lowest energy that is looked at, so no onset is given. A clear window, in which it stays under 1 just above the plasmon, is looked for only where the plasmon lies under 5 eV.", "At 633 nm, by axis, ε is −4.0 + 20i at 43° from c, 0.01 + 15i along b and 2.6 + 24i at 25° from a. Depending on the polarisation, the reflectance runs from 48 to 58%, a contrast of 9 points by the unrounded values.", "The absorption of a small sphere of it in water has no strong, clear peak between 0.5 and 5 eV, but rises to 78 μm² per μm³ by 5 eV. The sphere's plasmon needs ε₁ near −3.5 and a small ε₂.", "From 0.38 eV to 2.26 eV, ε₁ is negative for one polarisation and positive for another, and that is the widest of several such stretches. But to count as hyperbolic it has to be larger in size than ε₂ in both, and no such range is 0.05 eV wide. Within that stretch it comes nearest at 1.44 eV, where ε is −5.8 + 15i along b and 7.1 + 26i at 7° from a."]}, "run_times": {"this_property": ["r²SCAN single point with independent-particle optics (11 atoms, 405 k-points, 171 bands, k·p interpolation between the k-points): 82 s on 16 vCPUs (AMD EPYC)."]}}